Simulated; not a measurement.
{"formula": "K3SbS4", "space_group": "Cmc2_1", "property": "relaxed structure and ground state", "method": {"name": "r²SCAN+D4", "program": "dft", "in_general": "The crystal is relaxed with density functional theory in a plane-wave PAW code, using r²SCAN+D4, with spin. That is r²SCAN, a meta-GGA functional, with the D4 correction for dispersion forces. DFT starts from a learned potential's guess (PET-MAD or PET-OMat) where that lies near the starting structure, and from the starting structure too where the guess goes far. A few collinear magnetic orders are tried wherever a moment survives, and the relaxation keeps the starting symmetry unless such an order lowers it. All this is at 0 K, for perfectly ordered crystals, without zero-point energy, spin–orbit coupling or a Hubbard U. D4 adds an attraction between pairs of atoms, whose strength goes by their elements, their numbers of neighbours and their estimated charges, and a term for triples. For many elements the pairs' strength can change abruptly with the number of neighbours, which put steps of up to 40 meV per atom in the energies of their measured crystals as we scaled the cells. Such steps turned up with Be, Na, Mg, K, Ca, Cr, Mn, Fe, Co, Ni, Rb, Sr, Tc, Ru, Pd, In, Sn, Cs, Ba, Eu, Re, Os, Tl and Pb, though seldom with some of them. Smaller ones, of up to about 7 meV per atom, also turned up with some of the other elements, most often Mo and W."}, "notes": ["The dispersion term of r²SCAN+D4 can change abruptly with an atom's number of neighbours. As we scaled measured crystals' cells, this put steps of up to 12 meV per atom in the energies of some with K. We didn't check this crystal or its elements' references for such a step. One could make its cell and energy wrong."], "structure": {"cell": {"a": 10.642, "b": 11.292, "c": 7.672}, "sites": [["K", "4a", 0, 0.2005, 0], ["K", "8b", 0.2222, 0.4679, 0.008], ["Sb", "4a", 0, 0.2559, 0.501], ["S", "4a", 0, 0.0711, 0.3586], ["S", "4a", 0, 0.4094, 0.2934], ["S", "8b", 0.1798, 0.2719, 0.6766]], "relaxed_in": "r²SCAN+D4", "starting_structure": "a measured one from the Crystallography Open Database", "before_relaxation": {"space_group": "Cmc2_1", "cell": {"a": 10.712, "b": 11.289, "c": 7.705}, "sites": [["K", "4a", 0, 0.2007, 0], ["K", "8b", 0.2232, 0.4699, 0.0078], ["Sb", "4a", 0, 0.2547, 0.4996], ["S", "4a", 0, 0.071, 0.3553], ["S", "4a", 0, 0.4091, 0.2957], ["S", "8b", 0.1778, 0.2692, 0.6748]]}}, "values": {"volume_Å3_per_atom": 28.81, "density_g_per_cm3": 2.65, "formation_energy_eV_per_atom": -1.066, "band_gap_eV": 2.71, "least_direct_gap_eV": 2.71, "magnetic_order": "none"}, "measured": ["Measured at an unlisted temperature: a = 10.712 Å, b = 11.289 Å and c = 7.705 Å (Bensch and Dürichen, Zeitschrift für Kristallographie - New Crystal Structures 212, 95, 1997; COD 8103946). The relaxed volume is 1.1% smaller. In the measured cell, the relaxed fractional coordinates put every atom within 0.04 Å of its measured place."], "notes_on_the_results": {"notes": ["Relaxed K₃SbS₄: space group Cmc2_1, 16 atoms in the primitive cell, 28.81 Å³ per atom, 2.65 g/cm³", "Neighbours: K1 has 7 S (5 at 3.11 to 3.26 and 2 at 3.68 Å). K2 has 6 S at 3.18 to 3.40 Å. Sb has 4 S at 2.35 Å [SbS₄ tetrahedron]. S1 has 1 Sb at 2.35 Å and 4 K (1 at 3.11, 2 at 3.20 and 1 at 3.25 Å). S2 has 1 Sb at 2.35 Å and 5 K (2 at 3.20, 1 at 3.26 and 2 at 3.29 Å). S3 has 1 Sb at 2.35 Å and 5 K at 3.18 to 3.68 Å. The shortest K–K distance is 3.84 Å and K–Sb 3.88 Å.", "Formation energy: −1.066 eV per atom, from bcc K (space group Im-3m), rhombohedral Sb (space group R-3m) and orthorhombic S₈ (space group Fddd).", "Magnetism: no moments survive from a start with parallel spins.", "Band gap (r²SCAN+D4): 2.71 eV, direct, at Γ."]}, "run_times": {"this_calculation": ["r²SCAN+D4 single point, 2 runs (16 atoms): 16 s (3×3×3 k-mesh, spin-polarised) and 17 s (96 k-points) on 4 vCPUs (AMD EPYC).", "r²SCAN+D4 relaxation (16 atoms, 3×3×3 k-mesh, 5 steps): 10 s on 16 vCPUs (Intel Xeon).", "r²SCAN+D4 single point with band energies (16 atoms, 3×3×3 k-mesh, bands at 49 k-points): 18 s on 16 vCPUs (AMD EPYC).", "r²SCAN+D4 single point with band energies (16 atoms, 3×3×3 k-mesh, bands at 4 k-points): 8 s on 4 vCPUs (AMD EPYC).", "Together these used 10 vCPU-minutes."]}}